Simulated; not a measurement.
{"formula": "C6H4O2NI", "space_group": "P2_1", "property": "spin–orbit splittings at the band edges", "method": {"name": "r²SCAN with spin–orbit coupling", "program": "dft", "known_error": "In our tests on 11 semiconductors with no atom heavier than tellurium, r²SCAN's split-off energies were typically 5% under the measured ones (in Carrier and Wei, arXiv:cond-mat/0403409), while its gaps are usually too narrow, and its spin splittings have had only one test against measurement (Sakano et al., arXiv:1205.3005)."}, "notes": ["The bands, and so the gap, were made self-consistent with spin–orbit coupling, with no atom moved.", "Coordinates of k are in the reciprocal axes of the conventional cell.", "The remaining notes are on the crystal's structure and ground state.", "In a crystal of molecules, the gap in r²SCAN+rVV10 was typically 35 to 45% narrower than by G₀W₀ in our tests.", "With spin–orbit coupling a gap in r²SCAN+rVV10 is usually too narrow, so it needn't be nearer the real one than the gap without."], "values": {"r²SCAN_gap_without_the_coupling_eV": 2.34, "r²SCAN_gap_with_the_coupling_eV": 2.2, "valence_top_at": "near k = (0.5, 0.42, 0)", "conduction_bottom_at": "zone-boundary point k = (0.5, 0.5, 0)", "valence_spin_splitting_meV": 88, "valence_spin_splitting_coefficient_α_eV_Å": 0.45, "conduction_spin_splitting_meV": 0, "conduction_spin_splitting_coefficient_α_eV_Å": 0.06}, "structure": {"cell": {"a": 5.912, "b": 5.145, "c": 11.749, "beta": 105.06}, "sites": [["C", "2a", 0.0003, 0, 0.3106], ["C", "2a", 0.0768, 0.7926, 0.2553], ["C", "2a", 0.0859, 0.1694, 0.8352], ["C", "2a", 0.232, 0.5823, 0.7231], ["C", "2a", 0.319, 0.2451, 0.8715], ["C", "2a", 0.3903, 0.4537, 0.8144], ["H", "2a", 0.2563, 0.7263, 0.2796], ["H", "2a", 0.2897, 0.7454, 0.6795], ["H", "2a", 0.4404, 0.1448, 0.9426], ["H", "2a", 0.4303, 0.0207, 0.1574], ["O", "2a", 0.1481, 0.84, 0.9729], ["O", "2a", 0.2033, 0.3932, 0.1379], ["N", "2a", 0.0045, 0.9525, 0.8943], ["I", "2a", 0.2451, 0.1964, 0.4443]], "relaxed_in": "r²SCAN+rVV10", "starting_structure": "a measured one from the Crystallography Open Database"}, "ground_state": {"method": "r²SCAN+rVV10", "program": "dft", "energy_above_hull_meV_per_atom": 500, "magnetic_order": "none"}, "notes_on_the_results": {"notes": ["Without the coupling, neither edge is a threefold level that lies clear of the other bands, so no split-off energy is given.", "Spins at the valence edge: the band's two branches lie 88 meV apart. The edge lies 0.102 Å⁻¹ from the zone-boundary point k = (0.5, 0.5, 0), where time reversal makes them meet, and 26 meV higher than the band there. Near that point they part by 2αk, with a linear coefficient α of 0.45 eV Å along [0 1 0] and next to nothing across it. The spins keep mostly to one axis, along [0 1 0]. Their component along it makes up 100% of their squared length, with each direction of k weighted by its splitting squared. Rashba's pattern makes up 0% of the spins' squared length, with the same weights.", "Spins at the conduction edge: the band's two branches lie within 1 meV of each other. Near the zone-boundary point k = (0.5, 0.5, 0) they part by 2αk, with a linear coefficient α of 0.06 eV Å along [0 1 0] and next to nothing across it. The spins keep mostly to one axis, along [0 1 0]. Their component along it makes up 100% of their squared length, with each direction of k weighted by its splitting squared. Rashba's pattern makes up 0% of the spins' squared length, with the same weights.", "The remaining notes are on the crystal's structure and ground state.", "Another structure of this formula, a measured one (COD 4317752) in space group P2_1/c, made of separate C₆H₄O₂NI molecules whose atoms are bonded differently, lies 231 meV per atom below the crystal."]}, "run_times": {"this_property": ["r²SCAN single point (28 atoms, 32 k-points): 18 s on 4 vCPUs (Intel Xeon).", "r²SCAN single point (28 atoms, 120 k-points): 13 s on 16 vCPUs (AMD EPYC).", "r²SCAN single point with band energies, 3 runs (28 atoms, 32 k-points): from 12 s (bands at 38 k-points) to 18 s (bands at 32 k-points) on 16 vCPUs, summing to 46 s.", "r²SCAN+SOC single point with band energies (28 atoms, 32 k-points, with a search for the band edges over many further k-points): 67 s on 16 vCPUs (AMD EPYC).", "Together these used 35 vCPU-minutes."]}}